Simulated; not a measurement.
{"property": "binding of a point defect to a dislocation", "host": "CdTe", "host_structure": "zinc-blende", "dislocation": "30° Shockley partial", "burgers_vector": "1/6⟨112⟩, 2.68 Å long", "line": "⟨110⟩", "glide_plane": "{111}", "core": "Cd core", "form": "glide set, unreconstructed", "defect": "O in place of Te", "series": ["Substitutes for Te, and its vacancy, at the 30° Shockley partial (Cd core) in CdTe, by defect", "O in place of Te at the dislocations of CdTe, by dislocation"], "definition": "The defect's energy in the perfect crystal less that at its best place found at the core, each over the same cell without it, so that a positive value means attraction. The defect is defined by the atoms added and removed, and may take any shape. The main value has the Fermi level at the middle of each method's own gap, and on each side the charge that HSE06 makes stable there, among those found. The cores' own bands keep their filling.", "cell": "A periodic cell of 576 atoms, 18.5 Å long along the line, has two straight dislocations of opposite sign, joined by a ribbon of intrinsic stacking fault. Each lies 22 Å from the nearest other, and the cell was strained to cancel its mean stress, except along the line. The two cores are chemically unlike, and can carry opposite charges, which shifts each one's electrostatic potential. One dislocation takes the defect.", "method": "Plane-wave PAW DFT in our DFT code, at 0 K, with no vibrations or spin–orbit coupling. Every run has a cutoff of 330 eV (the middle of its fade, and below the program's default for many elements), with our DFT code's larger frozen core for Cd and Te, and Gaussian smearing of 0.01 eV. r²SCAN relaxed the structures, at its own lattice. The values in HSE06 and a dielectric-dependent r²SCAN hybrid (13.3% exact exchange, which is 1/ε∞ in r²SCAN) are single points on those. Each supercell's energy follows our DFT code's search for lower electronic states, magnetic ones included. The reference is a perfect supercell of 576 atoms with the same length along the line. Forces are under 0.02 eV/Å, at the k-point (¼, ¼, ¼). Charged cells have Kumagai and Oba's correction, with r²SCAN's static permittivity (a mean of 10.7), and the two cells are aligned by the potential at the atoms farthest from the cores. A charge counts only where our own test finds its carriers bound to the defect, and not spread through the cell or along a core. A carrier that only a hybrid's own relaxation would trap is missed.", "search": "At the core the learned potential PET-MAD made 57 relaxations, from unlike sites and from random leaps. At each charge of the main search another learned potential relaxed 37 starts. DFT relaxed 20 structures: the lowest of those and some sites picked for their strain or bonding, and at other charges its own lowest and some with a bond opened. The perfect crystal was searched likewise, with 10 in DFT.", "known_errors": "This kind of calculation missed its small check against measurements. In Si, r²SCAN binds neutral O 44% and neutral B 90% more strongly than measured, and neutral Au 53% more weakly, though measurements average over sites. A weaker check of sites, mostly against images of nitride alloys, passed with 9 of 10: in eight cases in GaN, AlN and diamond (four from one experiment) r²SCAN puts the solute on the observed side of the core, as its size alone would, and in GaN it picks the dislocation that gathers more Al, but not the one that gathers more Mg. Binding energies in other hosts, and the charge levels, are unchecked. In 15 repeats, a cell with 1.8 times the atoms changed r²SCAN's binding by 0.025 eV (3%) on average, and by up to 0.08 eV (20%) for a charged dopant in GaAs. In 5, a longer line changed it by 0.016 eV (1%) on average. In 29 random cases, two searches from different seeds, one twice as wide and neither with exchanges of atoms, gave main values within 0.05 eV in 25. For a vacancy and an interstitial in SiC they differed by 0.6 and 0.7 eV (19 and 66%). In 6 cases the energy at some charge differed by over 0.1 eV, so the other charges and the levels are less sure. On 67 bindings in 14 semiconductors, r²SCAN in VASP differed by 0.024 eV (2%) on average, and at most by 0.18 eV (43%), for Cu in InP. That leaves out five in which VASP ended in another spin state, and those in which it gave no value. In 58 tests of r²SCAN, PBEsol and RPBE on small cells, these settings gave forces within 0.5% of those at 600 eV with the default cores.", "charge": {"at_the_core": 0, "in_the_perfect_crystal": 0}, "binding_energy_eV": {"r²SCAN": 0.39, "HSE06": 0.4, "dielectric-dependent r²SCAN hybrid": 0.41}, "by_charge": {"+2": {"r²SCAN at the core": "leaves holes in a band", "r²SCAN in the perfect crystal": "leaves holes in a band"}, "0": {"r²SCAN at the core": "4 Cd at 2.17–2.30 Å, 0.0 μB", "r²SCAN in the perfect crystal": "4 Cd at 2.28 Å, 0.0 μB", "binding_eV": {"r²SCAN": 0.39, "HSE06": 0.4}}, "−1": {"r²SCAN at the core": "4 Cd at 2.23–2.28 Å, 1.0 μB", "r²SCAN in the perfect crystal": "4 Cd at 2.25–2.26 Å, 1.0 μB, and metastable, as freeing carriers to a band gains 0.24 eV"}, "−2": {"r²SCAN at the core": "4 Cd at 2.19–2.31 Å, 0.0 μB", "r²SCAN in the perfect crystal": "4 Cd at 2.24 Å, 0.0 μB, and metastable, as freeing carriers to a band gains 0.61 eV"}}, "charge_levels": {"about": "Transitions between the charges that count, in eV above the perfect crystal's valence edge, so with no shallow, hydrogen-like ones. HSE06 has only the charges that r²SCAN makes stable, or nearly so, in or near its gap, at the core or in the crystal. The core's are given only within the window in which the clean core stays neutral, as judged by the clean array's bands and by opening or forming a bond to trap two carriers, with like trials of one.", "r²SCAN": {"crystal's_gap": 1.17, "in_the_perfect_crystal": "none found", "window": [0.36, 1.12], "at_the_core": {"0/−2": 1.01}, "binding_eV_with_the_Fermi_level_at_the_window's_ends": [0.39, 0.6]}, "HSE06": {"crystal's_gap": 1.52, "in_the_perfect_crystal": "none found", "window": [0.38, 1.46], "at_the_core": {"0/−2": 1.34}, "binding_eV_with_the_Fermi_level_at_the_window's_ends": [0.4]}}, "by_place": {"about": "r²SCAN's binding at each unlike place that it relaxed, with the charge 0 there and in the perfect crystal.", "columns": ["x from the core's middle (Å)", "y", "the clean site's volume (% over the crystal's)", "nearest atoms", "binding (eV)"], "rows": [[0.0, 2.9, -1.3, "4 Cd at 2.17–2.30 Å", 0.39], [0.2, 2.8, -1.3, "3 Cd at 2.09–2.16 Å", 0.2], [-2.4, -1.1, 2.2, "4 Cd at 2.18–2.33 Å", 0.0], [-10.7, 10.2, 0.0, "4 Cd at 2.27–2.29 Å", 0.0, "between the dislocations"], [2.4, -1.1, 3.3, "4 Cd at 2.18–2.34 Å", -0.06]]}, "structures_in_r²SCAN": {"about": "Of the main states. Atoms are given in Å from the guest, with z along the line, and at the core y normal to {111}. The crystal's nearest neighbours are 2.84 Å apart. A Löwdin charge depends on its basis, and suits only a comparison of the two places.", "clean_core": {"period_ang": 4.64, "in_9.27_ang_of_line": {"rings_of_3_4_5_or_7_atoms": {}, "atoms_without_their_four_usual_neighbours": {"Cd bonded to 3 Te": 2}}, "shortest_and_longest_bonds_ang": {"Cd–Te": [2.75, 2.91]}, "least_and_greatest_bond_angle_deg": [93, 125]}, "at_the_core": {"ang_from_the_core's_middle": 2.9, "side": "the extra half-plane's (compressed)", "clean_site's_Voronoi_volume_percent_over_the_crystal's": -1.3, "clean_site's_neighbours": {"Cd": 4}, "nearest_atoms": "4 Cd at 2.17–2.30 Å", "ang_off_its_site": 0.07, "host_atoms_that_moved_over_0.3_bonds": 0, "Lowdin_charge_e": -1.22, "moment_added_to_the_cell_muB": 0.0, "atoms": ["O 0.00 0.00 0.00", "Cd 0.00 -2.17 -0.02", "Cd -1.11 0.80 -1.83", "Cd -1.09 0.73 1.87", "Cd 2.17 0.73 -0.20", "Te -3.76 -0.20 -1.92", "Te 3.75 -0.20 1.98", "Te -1.28 3.53 2.26", "Te 2.61 3.53 -0.17", "Te -1.28 3.58 -2.22", "Te 0.00 -0.03 -4.41", "Te -2.17 -3.83 0.64", "Te 2.17 -3.84 -0.66", "Te -0.03 -0.05 4.48", "Te 3.80 -0.19 -2.46", "Te -3.76 -0.17 2.55", "Cd -3.69 -3.01 -1.66", "Cd 3.69 -3.02 1.66"]}, "in_the_perfect_crystal": {"nearest_atoms": "4 Cd at 2.28 Å", "ang_off_its_site": 0.0, "host_atoms_that_moved_over_0.3_bonds": 0, "Lowdin_charge_e": -1.21, "moment_added_to_the_cell_muB": 0.0, "relaxation_volume_from_the_cell's_pressure_ang3": -53.8, "atoms": ["O 0.00 0.00 0.00", "Cd 0.00 -2.28 0.00", "Cd 2.15 0.76 0.00", "Cd -1.07 0.76 -1.87", "Cd -1.07 0.75 1.87", "Te -1.29 3.62 2.24", "Te 1.27 -3.64 -2.22", "Te -1.29 3.62 -2.24", "Te -3.84 0.01 2.24", "Te -3.84 0.01 -2.24", "Te 3.86 0.01 -2.22", "Te 1.28 -3.64 2.22", "Te 3.86 0.01 2.22", "Te 2.59 3.63 0.00", "Te -2.56 -3.65 0.00", "Te -0.02 0.01 -4.48", "Te -0.02 0.01 4.48"]}}, "run_times": ["r²SCAN relaxation of the host alone in the dipole's cell, with a search for lower electronic states, in our DFT code (576 atoms): 81 s on one H200.", "a search of a defect's sites and shapes, with the learned potential PET-MAD, 2 runs (576 atoms): 151 to 301 s each on 16 vCPUs (AMD EPYC 9755, Intel Xeon).", "r²SCAN relaxation of the defect in the dipole's cell, with a search for lower electronic states, in our DFT code, 20 runs (576 atoms): 69 to 469 s each on one H100.", "relaxations with a learned potential, and not DFT, 8 runs (576 atoms): 3 to 15 s each on one shared H100.", "r²SCAN relaxation of the host after the guest has left, in the dipole's cell, with a search for lower electronic states, in our DFT code, 2 runs (576 atoms): 85 to 103 s each on one H100.", "HSE06 single point of the defect in the dipole's cell, with a search for lower electronic states, in our DFT code, 2 runs (576 atoms): 171 to 174 s each on one H100.", "HSE06 single point of the host alone in the dipole's cell, with a search for lower electronic states, in our DFT code (576 atoms): 143 s on one H200.", "r²SCAN relaxation of carriers that the clean core traps, in the dipole's cell, with a search for lower electronic states, in our DFT code, 2 runs (576 atoms): 77 to 381 s each on one H200.", "r²SCAN relaxation of carriers that the clean core traps, in the dipole's cell, with a search for lower electronic states, in our DFT code, 4 runs (576 atoms): 81 to 231 s each on one H100.", "dielectric-dependent r²SCAN hybrid single point of the defect in the dipole's cell, with a search for lower electronic states, in our DFT code (576 atoms): 262 s on one H100.", "dielectric-dependent r²SCAN hybrid single point of the host alone in the dipole's cell, with a search for lower electronic states, in our DFT code (576 atoms): 204 s on one H200.", "r²SCAN relaxation of the host alone in the perfect supercell, with a search for lower electronic states, in our DFT code (576 atoms): 61 s on one H100.", "r²SCAN relaxation of the defect in the perfect supercell, with a search for lower electronic states, in our DFT code, 8 runs (576 atoms): 62 to 232 s each on one H200.", "r²SCAN relaxation of the defect in the perfect supercell, with a search for lower electronic states, in our DFT code, 2 runs (576 atoms): 76 to 87 s each on one H100.", "HSE06 single point of the defect in the perfect supercell, with a search for lower electronic states, in our DFT code (576 atoms): 170 s on one H100.", "HSE06 single point of the host alone in the perfect supercell, with a search for lower electronic states, in our DFT code (576 atoms): 135 s on one H200.", "HSE06 single point of the defect in the perfect supercell, with a search for lower electronic states, in our DFT code (576 atoms): 150 s on one H200.", "dielectric-dependent r²SCAN hybrid single point of the defect in the perfect supercell, with a search for lower electronic states, in our DFT code (576 atoms): 238 s on one H100.", "dielectric-dependent r²SCAN hybrid single point of the host alone in the perfect supercell, with a search for lower electronic states, in our DFT code (576 atoms): 201 s on one H200."]}